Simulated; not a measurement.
{"formula": "W2MoTe2Se4", "space_group": "P3m1", "property": "lattice thermal conductivity", "of": {"temperature_K": 300}, "method": {"name": "harmonic phonons by finite displacements in r²SCAN+rVV10", "program": "Our DFT code for the forces and phonopy 4.13 for the interpolation, with our own scripts for the force constants and sums", "known_error": "In our tests of r²SCAN, 11 of 136 crystals with a measured structure had an imaginary mode, and in 7 crystals whose lowest mode was at 20i to 73i cm⁻¹, VASP's lay within 9 cm⁻¹ of it."}, "notes": ["The values leave out spin–orbit coupling.", "The remaining notes are on the crystal's structure and ground state.", "The ground state's two gaps alone don't show whether spin–orbit coupling has inverted the bands.", "Without spin–orbit coupling, a narrow gap in r²SCAN+rVV10 of a compound of Sb, Te, Hg or Tl can be too wide as well as too narrow.", "With spin–orbit coupling a gap in r²SCAN+rVV10 is usually too narrow, unless the bands are inverted, so it needn't be nearer the real one than the gap without."], "caution": "Some of these results are doubtful; see the notes after them.", "structure": {"cell": {"a": 3.376, "c": 20.891}, "sites": [["W", "1a", 0, 0, 0], ["W", "1b", "1/3", "2/3", 0.3297], ["Mo", "1a", 0, 0, 0.6406], ["Te", "1b", "1/3", "2/3", 0.0893], ["Te", "1b", "1/3", "2/3", 0.9107], ["Se", "1a", 0, 0, 0.2512], ["Se", "1a", 0, 0, 0.4081], ["Se", "1b", "1/3", "2/3", 0.5623], ["Se", "1b", "1/3", "2/3", 0.7188]], "relaxed_in": "r²SCAN+rVV10", "starting_structure": "a calculated one from the Alexandria database"}, "values": {"conductivity_W_per_m_K": null}, "ground_state": {"method": "r²SCAN+rVV10", "program": "our DFT code", "energy_above_hull_meV_per_atom": 66, "magnetic_order": "none"}, "notes_on_the_results": {"notes": ["No conductivity was calculated, since the Boltzmann equation needs every phonon to be real.", "There are imaginary modes at 1 of the 4 wavevectors that were calculated. The lowest calculated mode is 9i cm⁻¹ at A. It has 34% of its kinetic energy on Se, 29% on W, 23% on Te and 14% on Mo, and moves the atoms mostly perpendicular to c. So the crystal would probably distort at 0 K, unless zero-point motion prevents it. Heat can make such a structure stable, which harmonic phonons can't show.", "The remaining notes are on the crystal's structure and ground state.", "Another structure of this formula, one from the Materials Project in space group P-6m2, lies 26 meV per atom below the crystal."]}, "run_times": {"this_property": ["Our DFT code, r²SCAN+rVV10 single point (9 atoms, 288 k-points): 42 s on 4 vCPUs (Intel Xeon).", "Our DFT code, r²SCAN+rVV10 single point, 63 runs: from 12 s (9 atoms, 288 k-points) to 89 s (18 atoms, 144 k-points) on 16 vCPUs, summing to 49 min.", "Our DFT code, r²SCAN DFPT permittivity and Born charges with their ground state (9 atoms, 242 k-points, further k-points of its own for the field's response): 52 s on 16 vCPUs (Intel Xeon).", "phonopy, phonon spectrum and thermal properties from given force constants (9 atoms): 2 s on 4 vCPUs (Intel Xeon).", "phonopy, phonon density of states from given force constants (9 atoms): 2 s on 4 vCPUs (Intel Xeon).", "Together these used 13 vCPU-hours."]}}